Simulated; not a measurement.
{"formula": "NaSb", "space_group": "P2_1/c", "property": "relaxed structure and ground state", "method": {"name": "PBE+D3", "program": "dft", "in_general": "The crystal is relaxed with density functional theory in a plane-wave PAW code, using PBE+D3, with spin. That is PBE, a GGA functional, with the D3(BJ) correction for dispersion forces. DFT starts from a learned potential's guess (PET-MAD or PET-OMat) where that lies near the starting structure, and from the starting structure too where the guess goes far. A few collinear magnetic orders are tried wherever a moment survives, and the relaxation keeps the starting symmetry unless such an order lowers it. All this is at 0 K, for perfectly ordered crystals, without zero-point energy, spin–orbit coupling or a Hubbard U."}, "values": {"volume_Å3_per_atom": 28.11, "density_g_per_cm3": 4.28, "formation_energy_eV_per_atom": -0.335, "band_gap_eV": 0.4, "least_direct_gap_eV": 0.6, "magnetic_order": "none"}, "structure": {"cell": {"a": 6.598, "b": 6.283, "c": 12.143, "beta": 116.7}, "sites": [["Na", "4e", 0.2337, 0.0916, 0.3259], ["Na", "4e", 0.2311, 0.6651, 0.5441], ["Sb", "4e", 0.2857, 0.1644, 0.5998], ["Sb", "4e", 0.3015, 0.5897, 0.3]], "relaxed_in": "PBE+D3", "starting_structure": "a measured one from the Crystallography Open Database", "before_relaxation": {"space_group": "P2_1/c", "cell": {"a": 6.8, "b": 6.34, "c": 12.48, "beta": 117.6}, "sites": [["Na", "4e", 0.2108, 0.1108, 0.3251], ["Na", "4e", 0.2179, 0.6725, 0.5409], ["Sb", "4e", 0.2932, 0.1599, 0.6051], ["Sb", "4e", 0.3076, 0.6006, 0.2954]]}}, "measured": ["Measured at an unlisted temperature: a = 6.800 Å, b = 6.340 Å, c = 12.480 Å and β = 117.60° (Wyckoff, Crystal Structures, volume 1, 1963; COD 9008950). The relaxed volume is 5.7% smaller. In the measured cell, the relaxed fractional coordinates put every atom within 0.20 Å of its measured place."], "notes_on_the_results": {"notes": ["Relaxed NaSb: space group P2_1/c, 16 atoms in the primitive cell, 28.11 Å³ per atom, 4.28 g/cm³", "Neighbours: Na1 has 6 Sb at 3.16 to 3.30 Å and 3 Na (1 at 3.51, 1 at 3.77 and 1 at 3.78 Å). Na2 has 6 Sb at 3.20 to 3.31 Å and 4 Na at 3.44 to 3.78 Å. Sb1 has 2 Sb at 2.87 and 2.88 Å (106° apart) and 6 Na at 3.20 to 3.30 Å. Sb2 has 2 Sb at 2.87 and 2.88 Å and 6 Na at 3.16 to 3.31 Å.", "DFT ends in this structure both from the starting structure and from a learned potential's guess.", "Formation energy: −0.335 eV per atom, from bcc Na (space group Im-3m) and rhombohedral Sb (space group R-3m).", "Magnetism: no moments survive from a start with parallel spins.", "Band gap (PBE+D3): 0.40 eV, indirect, from a point near k = (0.5, 0.4, 0) to a point near k = (0.27, 0, −0.04). The least direct gap is 0.60 eV, at a point near k = (0.5, 0.4, 0). Here k is in the reciprocal axes of the conventional cell."]}, "run_times": {"this_calculation": ["PBE+D3 single point, 3 runs (16 atoms): from 22 s (90 k-points) to 41 s (24 k-points, spin-polarised) on 4 vCPUs (AMD EPYC), summing to 1.7 min.", "PBE+D3 relaxation (16 atoms, 48 k-points, 6 steps): 10 s on 16 vCPUs (Intel Xeon).", "PBE+D3 relaxation (16 atoms, 18 k-points, 6 steps): 24 s on 4 vCPUs (AMD EPYC).", "PBE+D3 single point with band energies, 3 runs (16 atoms, 60 k-points): from 8 s (bands at 77 k-points) to 30 s (bands at 122 k-points) on 16 vCPUs, summing to 46 s.", "s-dftd3, D3 dispersion energies at several volumes (16 atoms): 1 s on 4 vCPUs (AMD EPYC).", "Together these used 23 vCPU-minutes."]}}